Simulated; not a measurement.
{"step": "Rh(CH2CHCH2)2(CH2CCH2)* → Rh(CH2CHCH2)2* + CH2CCH2*", "face": "MnP-type RhSi(011)", "about": "Part of a network of reactions for the thermal atomic layer deposition of RhSi on itself. The slab was cut from the crystal at rev-vdW-DF2's lattice (a = 5.570, b = 3.107, c = 6.393 Å), and is 7.0 Å thick, with its lowest 50% of atoms held and Si outermost. In rev-vdW-DF2 it had the lowest surface energy of 38 endings of 9 low-index faces that aren't polar, each in its smallest cell, at chemical potentials midway between those of the film's equilibria with its two neighbouring solids. In rev-vdW-DF2's tests of this slab with Cl, CO and an adatom, a finer k-mesh than the energies' moved an energy of adsorption by up to 0.02 eV (1.2%), and more held layers by 0.05 eV (3.8%), where the percentages are of those energies' mean size. The film is taken to be this form of the crystal, though it may grow in another, or be amorphous.", "method": "Plane-wave PAW DFT in our DFT code. rev-vdW-DF2 made the structures and vibrations, from starts that learned potentials proposed, and r²SCAN+rVV10, optB88-vdW and RPBE are single points on those structures. optB88-vdW is close kin to rev-vdW-DF2, so their agreement shows little, and RPBE has no dispersion, so it binds large fragments too weakly. A star marks what is adsorbed. Each fragment is alone in its cell on a clean face, where a film that grows is crowded and rough. Energies are electronic, with no zero-point energy unless they say so. The slab is Rh48Si48, with its lowest 48 atoms held, in a cell of 1.58 nm² by 25 Å, with a dipole correction. Its k-mesh is 2×2 shifted for structures and 2×2 shifted for energies, which are extrapolated from a Gaussian smearing of 0.2 eV. Each energy had a search for lower electronic states. rev-vdW-DF2's also tested for a magnet, and the other methods have spin only where it found one. Wavenumbers are with the slab held still, so by the reduced mass the stretch of a bond to one of its atoms is too low, by up to about half where that atom is much the lighter. Reactants and products are each at their lowest found, and apart, from runs that aren't among those timed here. Atoms count as bonded within 1.22 times the sum of their covalent radii plus 0.1 Å, and hollows of different stacking aren't told apart.", "search": "The learned potential PET-MAD began 32 scans, and refined the lowest, which it also tried at 24 other places. Another learned potential climbed from 32 copies of the lowest tops. A second search began from a low pose of Rh(CH2CHCH2)2(CH2CCH2)* that DFT had relaxed. DFT tried 4 of the lowest paths, and a lower one may exist. Moves between sites and conformers are taken to be faster than the step. One calculator jumped between all these structures, which is the likely cause of any warning on its trajectory's energy.", "known_errors": ["Against 15 barriers of small molecules on Ru, Rh, Ir and NiAl, derived from measurements (three are those of functionals that match molecular beams, one of them RPBE), the mean absolute error was 0.41 eV (46% of the mean size) in rev-vdW-DF2, 0.50 (55%) in r²SCAN+rVV10, 0.35 (39%) in optB88-vdW and 0.16 (18%) in RPBE. On average rev-vdW-DF2 put the 7 from the gas 0.56 eV (77%) too low, the 5 splittings on the surface 0.29 eV (31%) too low and the 3 recombinations 0.28 eV (22%) too high. In rev-vdW-DF2, 29 differences between them of over 0.2 eV (0.87 on average) were 58% off, and 86% had the right sign. So rev-vdW-DF2 missed our pass mark (0.2 eV and 25%, with differences under 50% off and 85% right in sign). RPBE met it. Trends between faces are barely tested. No measured case had a halogen, a precursor or a large ligand, or was on Mo or a silicide.", "In all 26 whole reactions that were checked against tabulated enthalpies (of metal halides, carbonyls and RuO₄), all four methods put the way from the gaseous precursor to the film too far uphill, by a mean 1.6 to 1.9 eV a molecule (47% to 57% of the mean size). Their spread doesn't show this error, and how it's shared among the steps is unknown.", "A random 162 steps were searched again on PET-MAD alone, about three times as hard and from another seed. In rev-vdW-DF2 its top was over 0.1 eV lower (about 14% of a typical barrier) in 24, and that much higher in 11. Only 10 of the lower ones were converged saddles that lead to the products, and those were at most 0.5 eV lower.", "As a test of the program alone, VASP made r²SCAN+rVV10 single points on the same structures for 1099 steps of smaller fragments without spin. Its barriers differed from our DFT code's by a mean 0.004 eV (0.6% of their mean size), and by at most 0.03."], "outcome": "The top is a saddle that was converged on DFT's forces, with a negative curvature along its mode. DFT relaxations from its two sides gave the structures before and after it. Those could stop at 0.05 eV/Å, so either may be a shelf and no true minimum.", "top_above_the_reactants_eV": {"rev-vdW-DF2": 0.86, "r²SCAN+rVV10": 0.97, "optB88-vdW": 0.73, "RPBE": 0.69, "range": "0.28 eV, 34% of their mean size (0.24 eV without RPBE)"}, "reaction_energy_eV": {"rev-vdW-DF2": -0.36, "r²SCAN+rVV10": -0.35, "optB88-vdW": -0.38, "RPBE": -0.56, "range": "0.21 eV, 51% of their mean size (0.03 eV without RPBE)", "signs": "agree"}, "rates": {"about": "By transition-state theory, at kT/h over the highest in free energy of the top and the two sides, with no tunnelling, diffusion or count of equivalent paths. Where two fragments meet, a constant is per site, and is to be multiplied by both coverages. The adsorbate's atoms vibrate harmonically on a rigid slab, with imaginary modes and those under 50 cm⁻¹ raised to that, which understates the entropy of what is loosely bound.", "°C": [200, 300, 400], "forward": {"rev-vdW-DF2_zero_point_change_to_the_top_eV": -0.04, "rev-vdW-DF2_prefactor_over_the_top_at_300_°C_per_s": "3.5e+13", "log10_rate_constant_per_s": {"rev-vdW-DF2": [4.7, 6.3, 7.5], "r²SCAN+rVV10": [3.6, 5.4, 6.6], "optB88-vdW": [6.1, 7.4, 8.4], "RPBE": [6.5, 7.8, 8.7], "range": [2.9, 2.4, 2.1], "range_without_RPBE": [2.5, 2.0, 1.8]}}, "backward": {"rev-vdW-DF2_zero_point_change_to_the_top_eV": -0.07, "rev-vdW-DF2_prefactor_over_the_top_at_300_°C_per_s": "7.5e+12", "log10_rate_constant_per_s": {"rev-vdW-DF2": [0.5, 2.7, 4.3], "r²SCAN+rVV10": [-0.5, 1.9, 3.5], "optB88-vdW": [1.7, 3.7, 5.1], "RPBE": [0.2, 2.5, 4.0], "range": [2.2, 1.8, 1.6], "range_without_RPBE": [2.2, 1.8, 1.6]}}}, "in_rev-vdW-DF2": {"apart": {"Rh(CH2CHCH2)2(CH2CCH2)*": "Rh to 2 Rh and 1 Si; C to 1 Si (×4); C to 1 Rh (×2)", "Rh(CH2CHCH2)2*": "Rh to 4 Rh and 2 Si; C to 1 Si (×2)", "CH2CCH2*": "C to 1 Rh; C to 1 Rh and 1 Si; C to 1 Si"}, "along_the_path": {"before": {"eV_against_the_top_on_the_structures_mesh": -0.85, "parting_Rh1–C21_Å": 2.09, "bonded": "Rh to 2 Rh and 1 Si; C to 1 Si (×4); C to 1 Rh (×2)"}, "top": {"eV_against_the_top_on_the_structures_mesh": 0.0, "parting_Rh1–C21_Å": 3.11, "bonded": "Rh to 3 Rh and 1 Si; C to 1 Si (×4); C to 1 Rh"}, "after": {"eV_against_the_top_on_the_structures_mesh": -0.02, "parting_Rh1–C21_Å": 3.18, "bonded": "Rh to 3 Rh and 1 Si; C to 1 Si (×4); C to 1 Rh and 1 Si"}}, "at_the_top": {"bonds_to_the_slab_Å": {"Rh1–Rh(s)": [2.69, 2.89, 2.96], "Rh1–Si(s)": [2.94], "C7–Si(s)": [1.94], "C10–Si(s)": [1.92], "C15–Si(s)": [1.91], "C18–Si(s)": [1.91], "C21–Rh(s)": [2.07]}, "own_bonds_Å": {"Rh1–C2": 2.22, "Rh1–C5": 2.17, "C2–C5": 1.4, "C5–C7": 1.5, "Rh1–C13": 2.08, "C10–C13": 1.53, "C13–C15": 1.53, "C18–C21": 1.48, "C21–C22": 1.36}, "bader_charge_e": -2.46, "bader_charges_e": {"Rh1": 0.22, "C2": -0.09, "C5": -0.08, "C7": -0.61, "C10": -0.63, "C13": -0.04, "C15": -0.64, "C18": -0.61, "C21": -0.16, "C22": -0.1}, "work_function_eV": {"clean": 4.84, "with_it": 4.33}, "d_band_centre_of_the_bonded_atoms_when_clean_eV": -2.07, "largest_move_of_a_slab_atom_Å": 0.33, "wavenumbers_cm-1": "37 65 74 93 136 149 164 190 198 208 232 236 242 328 364 392 414 429 454 456 522 524 556 614 629 643 694 696 725 730 782 818 870 901 901 905 980 984 989 1003 1019 1058 1071 1088 1097 1127 1155 1170 1224 1263 1332 1354 1363 1368 1381 1393 1485 1491 2854 2877 2922 2931 2940 2953 2966 2971 2981 2995 2996 3038 3076 3122", "structure_Å": "Rh1 0.00 0.00 1.43; C2 0.88 0.03 3.47; H3 0.09 -0.13 4.20; H4 1.50 0.92 3.62; C5 1.38 -1.05 2.74; H6 0.87 -2.02 2.83; C7 2.78 -1.09 2.19; H8 3.23 -2.08 2.37; H9 3.42 -0.34 2.67; C10 -2.28 1.61 2.12; H11 -1.76 2.34 2.77; H12 -3.37 1.73 2.29; C13 -1.81 0.19 2.44; H14 -1.59 0.12 3.52; C15 -2.74 -0.96 2.08; H16 -3.72 -0.80 2.56; H17 -2.34 -1.91 2.50; C18 0.84 4.10 1.96; H19 1.51 4.61 2.67; H20 -0.19 4.03 2.35; C21 1.35 2.80 1.44; C22 2.55 2.33 1.87; H23 2.92 1.34 1.60; H24 3.13 2.86 2.63; Rh(s) -1.22 -0.10 -0.97; Rh(s) 0.49 2.22 -0.34; Rh(s) 0.84 -2.03 -0.55; Si(s) -1.85 1.98 0.28; Si(s) 2.91 -0.97 0.26; Si(s) -3.07 -1.21 0.22; Si(s) 0.65 4.80 0.19"}}, "doubts": ["Some of these results are doubtful; see the notes after them."], "notes_on_the_results": {"doubts": ["On a rigid slab the saddle has no imaginary mode, so its lowest one is left out of the rates."]}, "run_times": ["a search for a fragment's poses with the learned potential PET-MAD (120 atoms): 1,116 s on 16 vCPUs (AMD EPYC).", "a search for a step's saddles with the learned potential PET-MAD, 2 runs (120 atoms): 2,710 to 3,509 s each on 16 vCPUs (AMD EPYC, AMD EPYC 9755).", "rev-vdW-DF2 search for a saddle and its ends in our DFT code, with the learned potential PET-MAD choosing the steps, 2 runs (120 atoms): 1,274 to 1,458 s each on 16 vCPUs (AMD EPYC, AMD EPYC 9755).", "rev-vdW-DF2 relaxation of a slab in our DFT code (96 atoms): 34 s on 16 vCPUs (AMD EPYC).", "rev-vdW-DF2 single point on a slab in our DFT code, with a search for lower electronic states, 3 runs (96 to 120 atoms): 30 to 686 s each on 16 vCPUs (AMD EPYC, AMD EPYC 9755).", "r²SCAN+rVV10 single point on a slab in our DFT code, with a search for lower electronic states, 2 runs (96 to 120 atoms): 138 to 405 s each on 16 vCPUs (AMD EPYC, AMD EPYC 9755).", "optB88-vdW single point on a slab in our DFT code, with a search for lower electronic states, 2 runs (96 to 120 atoms): 26 to 104 s each on 16 vCPUs (AMD EPYC, AMD EPYC 9755).", "RPBE single point on a slab in our DFT code, with a search for lower electronic states, 2 runs (96 to 120 atoms): 19 to 54 s each on 16 vCPUs (AMD EPYC, Intel Xeon 6975P-C).", "searches for saddles and their ends with a learned potential, and not DFT (120 atoms): 28 s on one shared H100.", "rev-vdW-DF2 force constants of an adsorbate by finite differences in our DFT code, 4 runs (120 atoms): 1,695 to 3,080 s each on 16 vCPUs (AMD EPYC 9755)."]}